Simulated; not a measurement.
{"subject": "Diffusion of one Ru adatom on Ta(110) under 3% of biaxial compression", "series": ["Adatoms on Ta(110) under 3% of biaxial compression, in which the adatom changes", "Ru adatoms on Ta(110), under strain, in which the biaxial strain changes"], "substrate": "The cell has Ta₆₄ and one adatom, in 11.07 × 11.07 Å at 109°, and is 22.5 Å high. It was cut from the bcc crystal (a = 3.294 Å in r²SCAN+rVV10), with close-packed rows along x, and its lowest 32 atoms are held. The clean slab was relaxed in each semilocal method, also from one random shake, which found nothing lower by over 0.02 eV. No other reconstruction was tried, whatever the real face does.", "method": {"r²SCAN+rVV10": "Plane-wave PAW in the DFT code, with a cutoff of 450 eV (the middle of a smooth one), 3 × 3 k-points centred on Γ, Gaussian smearing of 0.15 eV extrapolated to zero, and a dipole correction. Sites and saddles were run without spin, unless a test of each found a lower magnetic state. Each site and saddle is converged to 0.03 eV/Å on DFT's own forces, and each saddle's DFT curvature along its path is negative or nearly zero, unless a doubt says otherwise. Forces had an SCF tolerance of 1e-6 eV an atom, which is looser than the default. Each energy had the default, and the program's search for lower electronic states.", "PBEsol": "Converged in the same way at its own lattice constant (-0.4%), with a cutoff of 420 eV. Its points began at r²SCAN+rVV10's, and it had no search of its own for other sites or paths.", "RPBE": "Converged in the same way at its own lattice constant (+1.4%), with a cutoff of 420 eV. Its points began at r²SCAN+rVV10's, and it had no search of its own for other sites or paths.", "search": "The learned potential PET-MAD-S v1.6.0 and then PET-OMAD-S v1.0.0, corrected to this case's 11 r²SCAN+rVV10 points, proposed the structures. From 6 unlike places it found 1 site and traced 2 paths between sites, and 1 exchange with one surface atom, of which DFT followed the lowest if it came within about 0.6 eV of the hops. Every energy here is DFT's, but which sites a saddle joins, and the stability of each point in other directions, rest on that corrected potential. An exchange that DFT didn't follow can still end far below the adatom's lowest site.", "left_out": "The energies have no zero-point or thermal part, and no spin–orbit coupling. The cell is neutral, and the surface has no defects but those named."}, "known_errors": ["No measurement on a strained, capped, alloyed or partly covered metal was compared. Against 87 measured barriers on flat faces, mostly of metals, r²SCAN+rVV10's median error is 26% (0.08 eV), more often too high than too low, which misses our mark of 20%. Between cases that share an adatom or a substrate and differ by over 0.1 eV, it has the right order in 169 of 186 pairs, with a mean error of 47% of the mean difference. The measurements have errors too, and those of different laboratories sometimes differ severalfold. On the 67 that all three have, the median errors are 25% in r²SCAN+rVV10, 26% in PBEsol and 19% in RPBE.", "Against 26 measured adsorption energies of metal atoms, nearly all on metals, r²SCAN+rVV10's median error is 26% (0.53 eV; always guessing the measured median gives 15%), and it binds too strongly in 21. That misses our mark of 10%.", "A harder search from other starts, begun on another potential, was made for 24 random cases of this sort. It changed none of 31 barriers by over 0.03 eV, and 2 more had a value in only one of the searches. Rearranged structures are only met by chance, and it met one over 0.1 eV below the usual search's lowest in 1 of those cases. In one its lowest site was 1.6 eV (20%) higher.", "In 15 random cases on flat metals, two more layers with a finer k-mesh and more vacuum changed barriers by a mean of 0.01 eV (2% of their mean size) and at most 0.03 eV, and adsorption energies by a mean of 0.04 eV (1% or less of their mean size) and at most 0.14 eV. In 1 case the larger cell gave no barrier. In one more the two cells' lowest sites were unlike structures, 2.8 eV apart.", "In 11 random cases on flat metals, a wider cell changed barriers by a mean of 0.01 eV (3% of their mean size) and at most 0.07 eV, and adsorption energies by a mean of 0.04 eV (1% of their mean size) and at most 0.11 eV. In one more the two cells' lowest sites were unlike structures, 1.1 eV apart."], "meanings": "An adsorption energy is from the clean slab and the free atom, and is negative where the atom binds. A barrier for hopping is the highest saddle on the lowest route that was found from the adatom's lowest site to a copy of it, less that site's energy. A structure counts as rearranged, and not as a site, if an atom of the slab has left its place, or if the adatom lies over 2 Å below where it would touch the slab from above (by covalent radii).", "energies_eV": {"barrier for hopping, in the easiest direction": {"r²SCAN+rVV10": 0.634, "PBEsol": 0.616, "RPBE": 0.615}, "adsorption energy": {"r²SCAN+rVV10": -6.881, "PBEsol": -7.65, "RPBE": -6.383}}, "agreement_between_methods": ["The barrier for hopping spans 0.019 eV among these 3 methods, or 3% of their mean size.", "The adsorption energy spans 1.267 eV among these 3 methods, or 18% of their mean size.", "They agree on the sign of each energy that more than one of them gives."], "rates_per_second": {"about": "At 25, 100, 250 and 400 °C, for crossing one copy of that saddle from the site that its barrier counts from, by transition-state theory with no tunnelling or recrossing. Every method takes r²SCAN+rVV10's prefactors, which treat the adatom alone, on a held slab, as a quantum harmonic oscillator. The prefactors haven't been checked against measurements, and an error of 0.1 eV in a barrier changes a rate 49-fold at 25 °C and 5.6-fold at 400 °C.", "hopping, in the easiest direction": {"prefactor": "1.7e12, 1.7e12, 1.7e12, 1.7e12 (from vibrations of 1.7, 4.4 and 6.9 THz at the site, and 4.2 and 7.0 THz across the saddle)", "r²SCAN+rVV10": "3.4e1, 4.8e3, 1.4e6, 3.1e7", "PBEsol": "6.8e1, 8.4e3, 2.0e6, 4.3e7", "RPBE": "7.0e1, 8.6e3, 2.1e6, 4.3e7", "fastest_over_slowest": "2.1, 1.8, 1.5, 1.4"}}, "routes_in_r²SCAN+rVV10": {"barrier for hopping, in the easiest direction": "Routes of this height span the whole plane. On the corrected potential one of them has 1 move, of 2.8 Å, and advances by (2.8, 0.0) Å."}, "sites_and_saddles_in_r²SCAN+rVV10": {"lowest site": {"place": "a long bridge (the lattice's own site)", "nearest_neighbours_A": "2 Ta at 2.42, 1 Ta at 2.76, 1 Ta at 2.77", "height_over_the_clean_slab's_outermost_atom_A": 1.71, "most_displaced_atom_of_the_slab": "Ta, by 0.10 Å", "adatom's_Bader_charge_e": -0.96, "adatom's_Hirshfeld_moment_muB": 0.0, "change_in_the_work_function_eV": -0.29, "atoms_around_the_adatom_A": "Ru 0.00 0.00 0.00; Ta 0.95 1.35 -1.76; Ta -0.96 -1.35 -1.76; Ta 1.83 -1.30 -1.61; Ta -1.84 1.30 -1.61; Ta 0.00 0.00 -4.11"}, "saddle of the hop": {"energy_over_the_lowest_site_eV": 0.634, "place": "a short bridge", "nearest_neighbours_A": "2 Ta at 2.37", "height_over_the_clean_slab's_outermost_atom_A": 1.77, "most_displaced_atom_of_the_slab": "Ta, by 0.16 Å", "adatom's_Bader_charge_e": -0.88, "adatom's_Hirshfeld_moment_muB": 0.0, "change_in_the_work_function_eV": -0.28, "adatom's_rough_share_of_the_motion_along_the_path": 0.91, "atoms_around_the_adatom_A": "Ru 0.00 0.00 0.00; Ta -0.53 1.40 -1.83; Ta 0.53 -1.40 -1.83; Ta -2.21 -1.23 -1.67; Ta 2.21 1.23 -1.67; Ta -3.31 1.33 -1.75; Ta 3.32 -1.33 -1.75"}}, "clean_surface": {"work_function_eV": {"r²SCAN+rVV10": 5.13, "PBEsol": 4.97, "RPBE": 4.76}, "top_layer's_d_band_centre_from_the_Fermi_level_eV": {"r²SCAN+rVV10": {"Ta": 1.27}}}, "free_atom": {"moment_muB": {"r²SCAN+rVV10": 4.0, "PBEsol": 4.0, "RPBE": 4.0}}, "run_times": ["r²SCAN+rVV10 relaxation of a bulk metal in the DFT code (1 atoms): 12 s on 8 vCPUs (AMD EPYC).", "r²SCAN+rVV10 relaxation of a clean slab (64 atoms): 727 s on 16 vCPUs (AMD EPYC).", "search for sites and paths on the learned potential PET-MAD-S v1.6.0 (65 atoms): 131 s on 8 vCPUs (Intel Xeon).", "r²SCAN+rVV10 single points that steer the search in the DFT code, 3 runs (65 atoms): 166 to 432 s each on 16 vCPUs (AMD EPYC).", "search for sites and paths on the learned potential PET-OMAD-S v1.0.0, corrected to the DFT points so far, 2 runs (65 atoms): 126 to 147 s each on 8 vCPUs (AMD EPYC, Intel Xeon).", "r²SCAN+rVV10 points that settle a minimum, and its search for lower states, in the DFT code (65 atoms): 1,314 s on 16 vCPUs (Intel Xeon 6975P-C).", "r²SCAN+rVV10 points that settle a saddle, and its search for lower states, in the DFT code (65 atoms): 1,524 s on 16 vCPUs (Intel Xeon).", "r²SCAN+rVV10 single point of a clean slab, with the search for lower states, in the DFT code (64 atoms): 2,600 s on 16 vCPUs (Intel Xeon).", "r²SCAN+rVV10 states of a free atom in the DFT code (1 atoms): 40 s on 8 vCPUs (AMD EPYC).", "r²SCAN+rVV10 single points for the adatom's vibrations in the DFT code, 2 runs (65 atoms): 468 to 811 s each on 16 vCPUs (AMD EPYC, AMD EPYC 9755).", "PBEsol relaxation of a bulk metal in the DFT code (1 atoms): 8 s on 8 vCPUs (AMD EPYC).", "PBEsol relaxation of a clean slab, 2 runs (64 atoms): 57 to 420 s each on 16 vCPUs (AMD EPYC, AMD EPYC 9755).", "PBEsol single point of a clean slab, with the search for lower states, in the DFT code (64 atoms): 898 s on 16 vCPUs (AMD EPYC 9755).", "PBEsol states of a free atom in the DFT code (1 atoms): 14 s on 8 vCPUs (AMD EPYC).", "PBEsol points that settle a minimum, and its search for lower states, in the DFT code (65 atoms): 471 s on 16 vCPUs (AMD EPYC).", "PBEsol points that settle a saddle, and its search for lower states, in the DFT code (65 atoms): 906 s on 16 vCPUs (Intel Xeon).", "RPBE relaxation of a bulk metal in the DFT code (1 atoms): 9 s on 8 vCPUs (AMD EPYC).", "RPBE relaxation of a clean slab, 2 runs (64 atoms): 37 to 647 s each on 16 vCPUs (AMD EPYC, Intel Xeon).", "RPBE single point of a clean slab, with the search for lower states, in the DFT code (64 atoms): 1,625 s on 16 vCPUs (Intel Xeon).", "RPBE states of a free atom in the DFT code (1 atoms): 16 s on 8 vCPUs (AMD EPYC).", "RPBE points that settle a minimum, and its search for lower states, in the DFT code (65 atoms): 535 s on 16 vCPUs (AMD EPYC).", "RPBE points that settle a saddle, and its search for lower states, in the DFT code (65 atoms): 492 s on 16 vCPUs (AMD EPYC)."]}